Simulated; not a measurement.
{"formula": "RbLi2(IO3)3", "space_group": "P2_1/c", "property": "refractive index and optical absorption", "method": {"name": "r²SCAN by independent particles, moved to HSE06's gap, without excitons, local fields, phonons or spin–orbit coupling", "program": "dft", "known_error": "In our tests on 54 crystals with direct gaps over 1.2 eV, it missed the refractive index measured below the gap by 3% on average, while Abbe numbers were about a quarter too high, and absorption near the edge was often only half the measured."}, "notes": ["Local fields, which are strong in a molecule or a molecular ion, would lower the index most along its bonds, and can halve the birefringence. If p, d or f levels of I form a band edge, spin–orbit coupling mixes them, which can brighten a weak or forbidden transition, though not one that parity forbids.", "Coordinates of k are in the reciprocal axes of the conventional cell.", "The remaining notes are on the crystal's structure and ground state.", "The gap in r²SCAN is typically 20 to 30% too narrow, by our tests."], "values": {"refractive_index_at_long_wavelengths": 1.83, "electronic_permittivity": 3.35, "refractive_index_at_589_nm": 1.87, "refractive_index_at_589_nm_by_polarisation": {"along b": 1.79, "at 33° from c": 1.9, "at 12° from a": 1.91}, "birefringence_at_long_wavelengths": 0.109, "birefringence_at_589_nm": 0.12, "abbe_number": 30, "onset_of_direct_absorption_at_1_per_μm_eV": 5.33, "onset_above_band_gap_eV": 0.05, "onset_of_direct_absorption_at_10_per_μm_eV": 5.47, "direct_absorption_at_589_nm_per_μm": 0, "efficiency_of_an_ideal_solar_cell_0.5_μm_thick_by_direct_absorption_percent": 0.0}, "structure": {"cell": {"a": 8.342, "b": 11.11, "c": 11.289, "beta": 111.61}, "sites": [["Rb", "4e", 0.2099, 0.0433, 0.1604], ["Li", "4e", 0.1281, 0.2156, 0.8614], ["Li", "4e", 0.4843, 0.7113, 0.6501], ["I", "4e", 0.0887, 0.68, 0.9531], ["I", "4e", 0.2764, 0.5558, 0.3235], ["I", "4e", 0.4144, 0.1307, 0.5642], ["O", "4e", 0.0311, 0.7374, 0.3034], ["O", "4e", 0.0979, 0.2243, 0.5111], ["O", "4e", 0.1535, 0.5398, 0.1544], ["O", "4e", 0.1515, 0.0431, 0.8835], ["O", "4e", 0.2418, 0.7129, 0.5525], ["O", "4e", 0.3599, 0.2062, 0.4115], ["O", "4e", 0.3681, 0.58, 0.9123], ["O", "4e", 0.4563, 0.0413, 0.833], ["O", "4e", 0.4702, 0.2423, 0.1727]], "relaxed_in": "r²SCAN", "starting_structure": "a measured one from the Crystallography Open Database"}, "ground_state": {"method": "r²SCAN", "program": "dft", "energy_above_hull_meV_per_atom": 0, "magnetic_order": "none"}, "notes_on_the_results": {"notes": ["Every transition is moved up by 0.95 eV, which makes the least direct gap 5.32 eV, as in HSE06. The band gap in HSE06 is 5.28 eV, and without phonons nothing is absorbed between the two.", "The transition across r²SCAN's least direct gap, at a point near k = (0.43, 0, −0.5), is weak: its Kane energy 2|p|²/m is 0.08 eV, as a mean over polarisations. Several states lie at each end, and the Kane energy is summed over those at one end. The first transition at that point whose mean Kane energy is 1 eV or more lies 0.42 eV higher.", "The polarisations' onsets lie close together: their spread, from where one reaches 1 per μm to where all do, is 0.04 eV.", "Up to 12 eV, the mean ε₂, smoothed by 0.1 eV, has a peak of 4.7 at 6.2 eV.", "Spin–orbit coupling, which is left out, narrows the band gap by 0.06 eV, but hardly changes the least direct one.", "The onsets share the error of HSE06's gap. In our tests on crystals other than halides to which it gave 4 to 6 eV, HSE06 missed 14 measured band gaps by 0.4 eV on average, nearly always too narrow, and 28 edges of absorption by as much, either way."]}, "run_times": {"this_property": ["HSE06 single point with band energies (60 atoms, 6 k-points, bands at 10 k-points): 1.7 min on 32 vCPUs (Intel Xeon).", "r²SCAN single point with independent-particle optics (60 atoms, 20 k-points, 10-point k-mesh for the optics, 437 bands, k·p interpolation between the k-points): 91 s on 16 vCPUs (Intel Xeon).", "r²SCAN single point with independent-particle optics (60 atoms, 20 k-points, 1 k-point for the optics, 109 empty bands): 43 s on 16 vCPUs (AMD EPYC).", "Together these used 90 vCPU-minutes."]}}